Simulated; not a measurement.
{"formula": "GaS", "space_group": "R-3m", "property": "effective masses", "method": {"name": "r²SCAN+rVV10 without spin–orbit coupling or phonons, as the bare bands' conductivity masses, averaged over each edge's carriers at 300 K", "program": "The DFT code and BoltzTraP2 26.3.1", "known_error": "In our tests against HSE06 with spin–orbit coupling, r²SCAN's mean masses were 8% off for the electrons of 12 semiconductors and 13% off for the holes of nine, which were mostly too light."}, "notes": ["A carrier's mass is the harmonic mean over directions.", "The distance to the next band is the least at one k-point, among the states within 0.1 eV of the edge.", "Coordinates of k are in the reciprocal axes of the conventional cell.", "The remaining notes are on the crystal's structure and ground state.", "A real form can lie above another if it is made at high pressure or temperature. DFT can also misrank two forms, as r²SCAN puts rutile above anatase, and hcp Co above bcc.", "The gap in r²SCAN+rVV10 is typically 20 to 30% too narrow, by our tests."], "values": {"electron_mass_mₑ": 0.52, "electron_masses_by_direction_mₑ": {"in the ab plane": 0.56, "along c": 0.45}, "electron_density_of_states_mass_mₑ": 1.6, "effective_density_of_conduction_states_at_300_K_per_cm3": 5.2e+19, "conduction_bottom_at": "zone-boundary point k = (0, 0.5, 1)", "distance_to_the_next_conduction_band_eV": 0.63, "hole_mass_mₑ": 0.52, "hole_masses_by_direction_mₑ": {"in the ab plane": 2.3, "along c": 0.2}, "hole_density_of_states_mass_mₑ": 1.1, "effective_density_of_valence_states_at_300_K_per_cm3": 2.8e+19, "valence_top_at": "zone-boundary point k = (0, 0, 1.5)", "distance_to_the_next_valence_band_eV": 1.52}, "structure": {"cell": {"a": 3.588, "c": 23.256}, "sites": [["Ga", "6c", 0, 0, 0.0523], ["S", "6c", 0, 0, 0.2351]], "relaxed_in": "r²SCAN+rVV10", "starting_structure": "a calculated one from the Materials Project"}, "ground_state": {"method": "r²SCAN+rVV10", "program": "dft", "energy_above_hull_meV_per_atom": 6, "magnetic_order": "none"}, "notes_on_the_results": {"notes": ["The remaining notes are on the crystal's structure and ground state.", "The crystal lies 6 meV per atom above another structure of this formula, a measured one (COD 9008966) in space group P6_3/mmc."]}, "run_times": {"this_property": ["r²SCAN+rVV10 single point with band energies, 6 runs (4 atoms, 100 k-points): from 5 s (bands at 80 k-points) to 12 s (bands at 320 k-points) on 4 vCPUs (AMD EPYC), summing to 55 s.", "BoltzTraP2, band interpolation and Boltzmann transport (4 atoms, 2 bands, 609 irreducible k-points): 46 s on 4 vCPUs (AMD EPYC).", "Together these used 6.7 vCPU-minutes."]}}